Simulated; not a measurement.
{"formula": "La3Ag3Sb4", "space_group": "I-43d", "property": "relaxed structure and formation energy", "method": {"name": "r²SCAN+rVV10", "program": "dft"}, "notes": ["A learned potential took the relaxation's first steps, and DFT finished it. No distortion of lower symmetry was looked for, except any that an order of spins or orbitals brings, so the crystal may be unstable against one.", "The values with spin–orbit coupling rest on a further run, with no atom moved. All the others leave it out.", "The hull is built from a list of measured and predicted phases of these elements, in the same method. Most of those were relaxed by a learned potential and then loosely by DFT, which in a few left the potential's cell as it was.", "In our tests the cohesive energies of 22 transition metals missed by 0.4 eV per atom on average, and a compound carries its elements' errors in proportion.", "The formation energy is relative to double hcp La, fcc Ag and rhombohedral Sb.", "Our list of phases has no other structure of this formula, so none was compared.", "Without spin–orbit coupling, a narrow gap in r²SCAN+rVV10 of a compound of Sb, Te, Hg or Tl can be too wide as well as too narrow.", "With spin–orbit coupling a gap in r²SCAN+rVV10 is usually too narrow, so it needn't be nearer the real one than the gap without."], "caution": "Some of these results are doubtful; see the notes after them.", "structure": {"cell": {"a": 10.175}, "sites": [["La", "12a", 0.375, 0, 0.25], ["Ag", "12b", 0.875, 0, 0.25], ["Sb", "16c", 0.0824, 0.0824, 0.0824]], "relaxed_in": "r²SCAN+rVV10", "before_relaxation": {"source": "a calculated one from the Alexandria database", "space_group": "I-43d", "cell": {"a": 10.248}, "sites": [["La", "12a", 0.375, 0, 0.25], ["Ag", "12b", 0.875, 0, 0.25], ["Sb", "16c", 0.0838, 0.0838, 0.0838]]}}, "values": {"formation_energy_eV_per_atom": -0.908, "energy_above_hull_meV_per_atom": 44, "cohesive_energy_eV_per_atom": 4.25, "band_gap_eV": 0.67, "gap_is_direct": false, "least_direct_gap_eV": 0.74, "density_g_per_cm3": 7.74, "volume_Å3_per_atom": 26.33, "magnetic_order": "none", "formation_energy_with_spin_orbit_eV_per_atom": -0.909, "band_gap_with_spin_orbit_eV": 0.56, "least_direct_gap_with_spin_orbit_eV": 0.65, "dimensions_of_bonding": 3, "is_polar": false, "nearest_neighbours_Å": {"Ag–Sb": 2.84, "La–Ag": 3.12}, "neighbours": {"La": "4 Ag at 3.12 Å and 8 Sb (4 at 3.51 and 4 at 3.53 Å)", "Ag": "4 Sb at 2.84 Å and 4 La at 3.12 Å", "Sb": "3 Ag at 2.84 Å and 6 La (3 at 3.51 and 3 at 3.53 Å)"}, "shortest_distances_of_other_pairs_Å": {"Sb–Sb": 3.8}, "lowest_mixture_of_other_formulas": [{"formula": "LaSb", "space_group": "Fm-3m", "share_of_atoms": 0.4, "formation_energy_eV_per_atom": -1.52, "structure_is_from": "the Materials Project"}, {"formula": "LaAgSb2", "space_group": "P4/nmm", "share_of_atoms": 0.4, "formation_energy_eV_per_atom": -0.86, "structure_is_from": "the Materials Project"}, {"formula": "Ag", "share_of_atoms": 0.2}], "energy_above_that_mixture_meV_per_atom": 44}, "notes_on_the_results": {"notes": ["With a gap as narrow as this crystal's, r²SCAN+rVV10 can put the wrong valley lowest, as it does in Ge.", "The relaxed crystal is itself among the listed phases, one built by analogy with a form of La₃Au₃Sb₄.", "No moments survive from a start with parallel spins.", "The band gap is indirect, from a point near k = (0.33, 0, 0) to Γ. At their nearest, the two edges' k-points lie 0.21 Å⁻¹ apart. The least direct gap lies at Γ. Here k is in the reciprocal axes of the conventional cell.", "Its band edges weren't searched for again with spin–orbit coupling, so its gap with that may be too wide."], "on_the_method": {"known_error": "On compounds with a large volume per atom in our tests, it missed measured formation enthalpies by 0.06 eV per atom and volumes by 1.7% on average. Its competing phases and elements may have used any of our builds. Put on one zero, their energies agreed within 0.13 meV per atom in nine of ten, but about one magnetic run in fifty ended in another state."}}, "run_times": {"relaxation_and_ground_state": ["The learned potential PET-MAD, first guess at the structure, which DFT may not use (20 atoms): 20 s on 4 vCPUs (AMD EPYC).", "r²SCAN+rVV10 single point, 4 runs (20 atoms): from 15 s (3×3×3 k-mesh) to 41 s (128 k-points) on 4 vCPUs (AMD EPYC), summing to 1.8 min.", "r²SCAN+rVV10 relaxation (20 atoms, 32 k-points, 4 steps): 14 s on 16 vCPUs (Intel Xeon).", "r²SCAN+rVV10 single point with band energies, 3 runs (20 atoms, 4×4×4 k-mesh): from 17 s to 20 s (both of those: bands at 20 k-points) on 16 vCPUs (AMD EPYC), summing to 55 s.", "r²SCAN+rVV10+SOC single point with band energies (20 atoms, 3×3×3 k-mesh, bands at 6 k-points): 32 s on 16 vCPUs (AMD EPYC).", "Together these used 35 vCPU-minutes."]}}